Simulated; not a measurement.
{"formula": "C10H5BrCl2N2", "space_group": "P2_1", "property": "orbital make-up of the electronic states", "method": {"name": "r²SCAN+rVV10, with Löwdin's projections of the states", "program": "our DFT code", "known_error": "In our tests on 61 crystals, our DFT code and VASP agreed within 0.05 eV on a centre and 1 point on a share nine times in ten, but another choice of orbitals often changes a share by 10 to 60% of itself, and typically moves a centre by 0.1 eV, or by 0.3 for an early metal's d and 0.7 for a metal's p."}, "notes": ["Our DFT code projects the states on free atoms' orbitals, made orthogonal by Löwdin's method, and our own script averages over energy, so counts and shares are approximate.", "A shell's centre is the mean energy of the middle 80% of its filled states, over all its element's atoms, and its marks are the means around their 10% and 90% points. Its count includes its share of the bonds, so a formally empty shell has one too.", "What a shell has below the lowest energy that is counted, as in the 2s bands of N, O and F, is left out, so its count can be short.", "Energies are from the valence-band top, and states are counted down to −12 eV. A shell may have gaps between its marks, so its centre is a mean and needn't be a level. Weight in a distant band can pull a mark far out, and the centre too.", "The shares of the highest filled and the lowest empty state are means over any states that are degenerate with them. Those within 0.3 eV can differ, since a flatter band nearby can outweigh that state.", "The rest of the states lies in shells that aren't named, such as most elements' outer s, or in no orbital, as between the atoms.", "These states are calculated without spin–orbit coupling, which would split Br 4p.", "The remaining notes are on the crystal's structure and ground state.", "In a crystal of molecules, the gap in r²SCAN+rVV10 was typically 35 to 45% narrower than by G₀W₀ in our tests."], "values": {"filled_shells": {"C 2p": {"electrons_per_atom": 2.7, "centre_eV": -4.84, "lower_mark_eV": -9.6, "upper_mark_eV": -0.8}, "H 1s": {"electrons_per_atom": 0.7, "centre_eV": -5.57, "lower_mark_eV": -9.5, "upper_mark_eV": -3.0}, "N 2p": {"electrons_per_atom": 3.6, "centre_eV": -3.4, "lower_mark_eV": -9.4, "upper_mark_eV": -0.6}, "Br 4p": {"electrons_per_atom": 5.0, "centre_eV": -2.07, "lower_mark_eV": -5.4, "upper_mark_eV": -0.4}, "Cl 3p": {"electrons_per_atom": 5.0, "centre_eV": -2.71, "lower_mark_eV": -6.1, "upper_mark_eV": -0.8}}, "shares_within_0.3_eV_of_the_valence_band_top_percent": {"C 2p": 55, "Br 4p": 25, "Cl 3p": 17, "N 2p": 2, "the rest": 1}, "shares_within_0.3_eV_of_the_conduction_band_bottom_percent": {"C 2p": 66, "N 2p": 24, "Cl 3p": 1, "Br 4p": 1, "the rest": 7}, "shares_of_the_highest_filled_state_percent": {"C 2p": 45, "Br 4p": 38, "Cl 3p": 16, "the rest": 1}, "shares_of_the_lowest_empty_state_percent": {"C 2p": 65, "N 2p": 25, "Cl 3p": 2, "Br 4p": 1, "the rest": 8}}, "structure": {"cell": {"a": 7.316, "b": 7.191, "c": 10.167, "beta": 106.75}, "sites": [["C", "2a", 0.0183, 0.0082, 0.2314], ["C", "2a", 0.0406, 0.6788, 0.2027], ["C", "2a", 0.1226, 0.8436, 0.2636], ["C", "2a", 0.1434, 0.1894, 0.8861], ["C", "2a", 0.1643, 0.5, 0.8585], ["C", "2a", 0.3174, 0.8413, 0.3612], ["C", "2a", 0.3429, 0.3287, 0.5927], ["C", "2a", 0.3472, 0.8476, 0.5032], ["C", "2a", 0.4654, 0.3401, 0.4107], ["C", "2a", 0.4775, 0.83, 0.3134], ["H", "2a", 0.0786, 0.1387, 0.2771], ["H", "2a", 0.1151, 0.5473, 0.2247], ["H", "2a", 0.2516, 0.6241, 0.8838], ["H", "2a", 0.2154, 0.3226, 0.6265], ["H", "2a", 0.4625, 0.8241, 0.2044], ["N", "2a", 0.246, 0.3421, 0.9169], ["N", "2a", 0.3144, 0.3333, 0.4569], ["Br", "2a", 0.1379, 0.8614, 0.5752], ["Cl", "2a", 0.2524, 0.9855, 0.9617], ["Cl", "2a", 0.4217, 0.3365, 0.2341]], "relaxed_in": "r²SCAN+rVV10", "starting_structure": "a measured one from the Crystallography Open Database"}, "ground_state": {"method": "r²SCAN+rVV10", "program": "our DFT code", "energy_above_hull_meV_per_atom": 307, "magnetic_order": "none"}, "run_times": {"this_property": ["Our DFT code, r²SCAN+rVV10 single point with density of states (40 atoms, 48 k-points, 384-point k-mesh for the density of states): 2.3 min on 16 vCPUs (AMD EPYC)."]}}